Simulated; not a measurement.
{"series": "The residual resistivity of Pd2Si (Fe2P type) with O between the sites", "what_changes": "their number", "about": "These values are gathered from the members' own records, and the series may have further members that aren't given here. A pair of members is compared in the methods that have both. The methods disagree on it if two put it in opposite orders, each by more than any stated margin, and it's otherwise too close to tell if one is within that margin. Signs are counted likewise. A percentage is null where the mean size is within the margin. Agreement between methods doesn't show that they're right.", "quantities": [{"quantity": "the residual resistivity, in µΩ·cm", "methods_and_checks": ["The Kubo–Greenwood formula on plane-wave DFT in VASP, with our own extrapolation from an added scattering rate η to none, in three random supercells of about 200 sites, with their atoms at rest after relaxations by a learned potential and then PBEsol. That potential alone chose the place between the sites. The cells' scatter leaves a value unsure by several per cent or more, in all the methods alike, so close members' order is unsure. We didn't calculate whether a crystal would hold so much disorder. We compared about 680 of our results with about 3 defects for each 100 sites, in PBEsol, with the dilute limit by another method and program, which they needn't match exactly. In hosts with ample carriers, about 530 defects with no spin gave a median of 0.99 times that limit, with four fifths between 0.78 and 1.22 times, and all between 0.3 and 2.5. Another 70 weak scatterers, whose limit is under 5 µΩ·cm, gave 0.8 to 2.3 times, and 34 that were run with spin 0.2 to 1.9. In semimetals and other hosts with few carriers, 46 gave 0.1 to 3.3 times. That leaves out the cases that we call unresolved and ten whose guests lay in another place, and no larger amount was compared. The functionals share these errors, so their spread is no bound on them. This method narrowly passed its lab check on crystals. r²SCAN (or PBEsol, for three with moments) was off by a factor of 1.32 on average, where our limit for passing is 1.35, against the measured residual resistivities of 21 crystals with 2 to 26% of vacancies or solutes. It gave 0.6 to 1.3 times the measured value, but 3.5 times for one nitride whose perfect crystal is unstable. It put in the right order all ten pairs that differ only in amount, and whose measured values differ by over 20%. None had interstitials or exchanged atoms, and none was of NiAl, TiN, Ru, Mo, Rh or Ir."], "members": [{"member": "3.2 for each 100 of all its sites", "note": "In our other runs, in r²SCAN, this crystal distorted easily beside a defect, so part of the value may come from the host's own distortion. In the relaxation up to 5 of a cell's atoms on sites moved by over 0.6 Å, so many of its defects may have changed their form, and the name says only how they began. A cell changed its shape by 3%, which a film's surroundings might not allow.", "r²SCAN": 117.0, "PBEsol": 117.0, "LDA": 117.0}, {"member": "5.8 for each 100 of all its sites", "note": "In our other runs, in r²SCAN, this crystal distorted easily beside a defect, so part of the value may come from the host's own distortion. In the relaxation up to 9 of a cell's atoms on sites moved by over 0.6 Å, so many of its defects may have changed their form, and the name says only how they began. A cell changed its shape by 3%, which a film's surroundings might not allow.", "r²SCAN": 142.0, "PBEsol": 144.0, "LDA": 144.0}, {"member": "12.2 for each 100 of all its sites", "note": "It rests on only 2 of the three cells. In our other runs, in r²SCAN, this crystal distorted easily beside a defect, so part of the value may come from the host's own distortion. In the relaxation up to 16% of a cell's atoms on sites moved by over 0.6 Å, so the lattice has partly rebuilt itself, and the name says only how it began. A cell changed its shape by 8%, which a film's surroundings might not allow.", "r²SCAN": 197.0, "PBEsol": 194.0, "LDA": 194.0}], "agreement": {"margin": 2.0, "all methods": {"on_each_member's_sign": {"agree": 3, "disagree": 0}, "on_each_pair's_order": {"agree": 3, "disagree": 0}}, "PBEsol against r²SCAN": {"on_each_member's_sign": {"agree": 3, "disagree": 0}, "on_each_pair's_order": {"agree": 3, "disagree": 0}, "mean_difference": -0.333, "mean_absolute_difference_as_percent_of_the_mean_size": 1.1, "mean_absolute_difference_in_changes_between_members_as_percent_of_their_mean_size": 6.2}, "LDA against r²SCAN": {"on_each_member's_sign": {"agree": 3, "disagree": 0}, "on_each_pair's_order": {"agree": 3, "disagree": 0}, "mean_difference": -0.333, "mean_absolute_difference_as_percent_of_the_mean_size": 1.1, "mean_absolute_difference_in_changes_between_members_as_percent_of_their_mean_size": 6.2}}}]}